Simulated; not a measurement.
{"series": "OH replaced by X (6.1 per nm², or 1/2 for each (1×1) cell of the unreconstructed face), on 4H-SiC(0001), with one OH on each top Si atom", "what_changes": "the halogen X", "about": "These values are gathered from the members' own records, and the series may have further members that aren't given here. A pair of members is compared in the methods that have both. The methods disagree on it if two put it in opposite orders, each by more than any stated margin, and it's otherwise too close to tell if one is within that margin. Signs are counted likewise. A percentage is null where the mean size is within the margin. Agreement between methods doesn't show that they're right.", "quantities": [{"quantity": "the mean energy of OH(surface) + HX(g) → X(surface) + H₂O(g), in eV", "methods_and_checks": ["r²SCAN+rVV10, on the lowest structures that a search on learned potentials and DFT's relaxations found. A mean or a change counts from the starting surface. RPBE, rev-vdW-DF2 and HSE06 are single points on the r²SCAN+rVV10 structures and lattice, and of those only rev-vdW-DF2 has dispersion. The cell keeps the untreated lattice, so a modified layer can be strained. Energies have no zero-point, thermal or spin–orbit terms, and none is a barrier. Against measurements, r²SCAN+rVV10 overbound atoms on metals by a mean 12% of their bonds (28% for halogens), where RPBE erred by 5%, and its shifts of levels were off by 38%. Both missed our marks. No binding energy was checked on a semiconductor. "], "members": [{"member": "F", "note": "The added atoms lie on the surface, and break none of its back bonds. Its own record lists a doubt.", "r²SCAN+rVV10": -0.24, "RPBE": -0.35, "rev-vdW-DF2": -0.2, "HSE06": -0.27}, {"member": "Cl", "note": "The added atoms lie on the surface, and break none of its back bonds. Its own record lists a doubt.", "r²SCAN+rVV10": 0.48, "RPBE": 0.57, "rev-vdW-DF2": 0.44, "HSE06": 0.51}], "agreement": {"margin": 0.03, "all methods": {"on_each_member's_sign": {"agree": 2, "disagree": 0}, "on_each_pair's_order": {"agree": 1, "disagree": 0}}, "RPBE against r²SCAN+rVV10": {"on_each_member's_sign": {"agree": 2, "disagree": 0}, "on_each_pair's_order": {"agree": 1, "disagree": 0}, "mean_difference": -0.01, "mean_absolute_difference_as_percent_of_the_mean_size": 27.8, "mean_absolute_difference_in_changes_between_members_as_percent_of_their_mean_size": 27.8}, "rev-vdW-DF2 against r²SCAN+rVV10": {"on_each_member's_sign": {"agree": 2, "disagree": 0}, "on_each_pair's_order": {"agree": 1, "disagree": 0}, "mean_difference": 0.0, "mean_absolute_difference_as_percent_of_the_mean_size": 11.1, "mean_absolute_difference_in_changes_between_members_as_percent_of_their_mean_size": 11.1}, "HSE06 against r²SCAN+rVV10": {"on_each_member's_sign": {"agree": 2, "disagree": 0}, "on_each_pair's_order": {"agree": 1, "disagree": 0}, "mean_difference": 0.0, "mean_absolute_difference_as_percent_of_the_mean_size": 8.3, "mean_absolute_difference_in_changes_between_members_as_percent_of_their_mean_size": 8.3}}}, {"quantity": "the rise of the vacuum level over the slab's inside, in eV", "methods_and_checks": ["r²SCAN+rVV10, on the lowest structures that a search on learned potentials and DFT's relaxations found. A mean or a change counts from the starting surface. RPBE, rev-vdW-DF2 and HSE06 are single points on the r²SCAN+rVV10 structures and lattice, and of those only rev-vdW-DF2 has dispersion. The cell keeps the untreated lattice, so a modified layer can be strained. Energies have no zero-point, thermal or spin–orbit terms, and none is a barrier. Against measurements, r²SCAN+rVV10 overbound atoms on metals by a mean 12% of their bonds (28% for halogens), where RPBE erred by 5%, and its shifts of levels were off by 38%. Both missed our marks. No binding energy was checked on a semiconductor. "], "members": [{"member": "F", "note": "Its own record lists a doubt.", "r²SCAN+rVV10": 0.87, "RPBE": 0.84, "rev-vdW-DF2": 0.83, "HSE06": 0.91}, {"member": "Cl", "note": "Its own record lists a doubt.", "r²SCAN+rVV10": 0.77, "RPBE": 0.73, "rev-vdW-DF2": 0.71, "HSE06": 0.75}], "agreement": {"margin": 0.03, "all methods": {"on_each_member's_sign": {"agree": 2, "disagree": 0}, "on_each_pair's_order": {"agree": 1, "disagree": 0}}, "RPBE against r²SCAN+rVV10": {"on_each_member's_sign": {"agree": 2, "disagree": 0}, "on_each_pair's_order": {"agree": 1, "disagree": 0}, "mean_difference": -0.035, "mean_absolute_difference_as_percent_of_the_mean_size": 4.3, "mean_absolute_difference_in_changes_between_members_as_percent_of_their_mean_size": 10.0}, "rev-vdW-DF2 against r²SCAN+rVV10": {"on_each_member's_sign": {"agree": 2, "disagree": 0}, "on_each_pair's_order": {"agree": 1, "disagree": 0}, "mean_difference": -0.05, "mean_absolute_difference_as_percent_of_the_mean_size": 6.1, "mean_absolute_difference_in_changes_between_members_as_percent_of_their_mean_size": 20.0}, "HSE06 against r²SCAN+rVV10": {"on_each_member's_sign": {"agree": 2, "disagree": 0}, "on_each_pair's_order": {"agree": 1, "disagree": 0}, "mean_difference": 0.01, "mean_absolute_difference_as_percent_of_the_mean_size": 3.7, "mean_absolute_difference_in_changes_between_members_as_percent_of_their_mean_size": 60.0}}}, {"quantity": "the energy to take off SiX(g), in eV", "methods_and_checks": ["r²SCAN+rVV10. Each value is one local removal from the lowest structure that a search found, with ligands from within 5 Å. What stays behind was only relaxed, so a value is an upper bound, and can jump by several eV between members with the atom that was within reach and how well its hole heals. All the methods share those structures, so their agreement doesn't make such a jump a trend in etching. None has been checked against a measurement. RPBE, rev-vdW-DF2 and HSE06 are single points on the r²SCAN+rVV10 structures and lattice, and of those only rev-vdW-DF2 has dispersion. The cell keeps the untreated lattice, so a modified layer can be strained. Energies have no zero-point, thermal or spin–orbit terms, and none is a barrier."], "members": [{"member": "F", "note": "Bonds cut: 3 C–Si. It had 1 of its 1 ligand already. For this product no atom was tried with its neighbours' ligands, which could cost less. Its own record lists a doubt.", "r²SCAN+rVV10": 9.69, "RPBE": 8.36, "rev-vdW-DF2": 9.31, "HSE06": 9.51}, {"member": "Cl", "note": "Bonds cut: 3 C–Si. It had 1 of its 1 ligand already. For this product no atom was tried with its neighbours' ligands, which could cost less. Its own record lists a doubt.", "r²SCAN+rVV10": 8.86, "RPBE": 7.16, "rev-vdW-DF2": 8.58, "HSE06": 8.55}], "agreement": {"margin": 0.03, "all methods": {"on_each_member's_sign": {"agree": 2, "disagree": 0}, "on_each_pair's_order": {"agree": 1, "disagree": 0}}, "RPBE against r²SCAN+rVV10": {"on_each_member's_sign": {"agree": 2, "disagree": 0}, "on_each_pair's_order": {"agree": 1, "disagree": 0}, "mean_difference": -1.51, "mean_absolute_difference_as_percent_of_the_mean_size": 16.3, "mean_absolute_difference_in_changes_between_members_as_percent_of_their_mean_size": 44.6}, "rev-vdW-DF2 against r²SCAN+rVV10": {"on_each_member's_sign": {"agree": 2, "disagree": 0}, "on_each_pair's_order": {"agree": 1, "disagree": 0}, "mean_difference": -0.33, "mean_absolute_difference_as_percent_of_the_mean_size": 3.6, "mean_absolute_difference_in_changes_between_members_as_percent_of_their_mean_size": 12.0}, "HSE06 against r²SCAN+rVV10": {"on_each_member's_sign": {"agree": 2, "disagree": 0}, "on_each_pair's_order": {"agree": 1, "disagree": 0}, "mean_difference": -0.245, "mean_absolute_difference_as_percent_of_the_mean_size": 2.6, "mean_absolute_difference_in_changes_between_members_as_percent_of_their_mean_size": 15.7}}}, {"quantity": "the energy to take off SiX₄(g), in eV", "methods_and_checks": ["r²SCAN+rVV10. Each value is one local removal from the lowest structure that a search found, with ligands from within 5 Å. What stays behind was only relaxed, so a value is an upper bound, and can jump by several eV between members with the atom that was within reach and how well its hole heals. All the methods share those structures, so their agreement doesn't make such a jump a trend in etching. None has been checked against a measurement. RPBE, rev-vdW-DF2 and HSE06 are single points on the r²SCAN+rVV10 structures and lattice, and of those only rev-vdW-DF2 has dispersion. The cell keeps the untreated lattice, so a modified layer can be strained. Energies have no zero-point, thermal or spin–orbit terms, and none is a barrier."], "members": [{"member": "F", "note": "Bonds cut: 3 C–Si, 1 Si–O and 4 Si–F. It had none of its 4 ligands, and took 4 from other atoms. Its own record lists a doubt.", "r²SCAN+rVV10": 9.61, "RPBE": 7.73, "rev-vdW-DF2": 9.02, "HSE06": 8.84}, {"member": "Cl", "note": "Bonds cut: 3 C–Si and 3 Si–Cl. It had 1 of its 4 ligands, and took 3 from other atoms. Its own record lists a doubt.", "r²SCAN+rVV10": 8.31, "RPBE": 5.13, "rev-vdW-DF2": 7.77, "HSE06": 7.05}], "agreement": {"margin": 0.03, "all methods": {"on_each_member's_sign": {"agree": 2, "disagree": 0}, "on_each_pair's_order": {"agree": 1, "disagree": 0}}, "RPBE against r²SCAN+rVV10": {"on_each_member's_sign": {"agree": 2, "disagree": 0}, "on_each_pair's_order": {"agree": 1, "disagree": 0}, "mean_difference": -2.53, "mean_absolute_difference_as_percent_of_the_mean_size": 28.2, "mean_absolute_difference_in_changes_between_members_as_percent_of_their_mean_size": 100.0}, "rev-vdW-DF2 against r²SCAN+rVV10": {"on_each_member's_sign": {"agree": 2, "disagree": 0}, "on_each_pair's_order": {"agree": 1, "disagree": 0}, "mean_difference": -0.565, "mean_absolute_difference_as_percent_of_the_mean_size": 6.3, "mean_absolute_difference_in_changes_between_members_as_percent_of_their_mean_size": 3.8}, "HSE06 against r²SCAN+rVV10": {"on_each_member's_sign": {"agree": 2, "disagree": 0}, "on_each_pair's_order": {"agree": 1, "disagree": 0}, "mean_difference": -1.02, "mean_absolute_difference_as_percent_of_the_mean_size": 11.3, "mean_absolute_difference_in_changes_between_members_as_percent_of_their_mean_size": 37.7}}}, {"quantity": "the energy to take off CX₄(g), in eV", "methods_and_checks": ["r²SCAN+rVV10. Each value is one local removal from the lowest structure that a search found, with ligands from within 5 Å. What stays behind was only relaxed, so a value is an upper bound, and can jump by several eV between members with the atom that was within reach and how well its hole heals. All the methods share those structures, so their agreement doesn't make such a jump a trend in etching. None has been checked against a measurement. RPBE, rev-vdW-DF2 and HSE06 are single points on the r²SCAN+rVV10 structures and lattice, and of those only rev-vdW-DF2 has dispersion. The cell keeps the untreated lattice, so a modified layer can be strained. Energies have no zero-point, thermal or spin–orbit terms, and none is a barrier."], "members": [{"member": "F", "note": "Bonds cut: 4 C–Si and 4 Si–F. It had none of its 4 ligands, and took 4 from other atoms. Its own record lists a doubt.", "r²SCAN+rVV10": 16.84, "RPBE": 14.29, "rev-vdW-DF2": 15.75, "HSE06": 15.86}, {"member": "Cl", "note": "Bonds cut: 4 C–Si and 4 Si–Cl. It had none of its 4 ligands, and took 4 from other atoms. Its own record lists a doubt.", "r²SCAN+rVV10": 14.29, "RPBE": 10.57, "rev-vdW-DF2": 13.06, "HSE06": 13.03}], "agreement": {"margin": 0.03, "all methods": {"on_each_member's_sign": {"agree": 2, "disagree": 0}, "on_each_pair's_order": {"agree": 1, "disagree": 0}}, "RPBE against r²SCAN+rVV10": {"on_each_member's_sign": {"agree": 2, "disagree": 0}, "on_each_pair's_order": {"agree": 1, "disagree": 0}, "mean_difference": -3.13, "mean_absolute_difference_as_percent_of_the_mean_size": 20.1, "mean_absolute_difference_in_changes_between_members_as_percent_of_their_mean_size": 45.9}, "rev-vdW-DF2 against r²SCAN+rVV10": {"on_each_member's_sign": {"agree": 2, "disagree": 0}, "on_each_pair's_order": {"agree": 1, "disagree": 0}, "mean_difference": -1.16, "mean_absolute_difference_as_percent_of_the_mean_size": 7.5, "mean_absolute_difference_in_changes_between_members_as_percent_of_their_mean_size": 5.5}, "HSE06 against r²SCAN+rVV10": {"on_each_member's_sign": {"agree": 2, "disagree": 0}, "on_each_pair's_order": {"agree": 1, "disagree": 0}, "mean_difference": -1.12, "mean_absolute_difference_as_percent_of_the_mean_size": 7.2, "mean_absolute_difference_in_changes_between_members_as_percent_of_their_mean_size": 11.0}}}]}